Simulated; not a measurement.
{"formula": "AgSb2TeSe3", "space_group": "R-3m", "property": "optical response and colour of a metal", "method": {"name": "r²SCAN+rVV10", "program": "dft", "known_error": "In our tests on 21 metals, its reflectance near 633 nm missed the measured one by 4 percentage points in the median, but by 19 to 28 in copper, TiN and AuAl₂, and in an earlier test by 38 in VN."}, "notes": ["The spectrum is that of independent particles, without local fields or spin–orbit coupling. The free electrons' damping isn't calculated, but taken as 0.1 eV. The transitions between bands are smeared by 0.1 eV, and their lifetimes, which would smooth peaks and dips, are left out.", "A reflectance is a flat surface's at normal incidence, and the colour is that of its mirror reflection in daylight. They and ε are means over polarisations. The film is free-standing and has that mean ε, and the sunlight is AM1.5G. The sphere is far smaller than the wavelength, and a value for a range is a mean over photon energy.", "The lowest plasmon is taken as the first energy at which ε₁ rises through zero with an ε₂ under 2, or under 5 if that zero is sharp. The strongest peak of energy loss can lie far higher. Over 8 eV ε₁ often grazes zero, so the plasmon can be many eV wide, and another zero could have counted. Its energy hasn't been tested against measurement."], "values": {"unscreened_plasma_energy_of_free_electrons_eV": 1.88, "polarisation_of_plasmon_and_onset": "none, as they are those of the mean ε", "lowest_plasmon_eV": 15.36, "interband_onset_eV": null, "reflectance_percent": {"450 nm": 50, "550 nm": 46, "633 nm": 45, "650 nm": 44}, "permittivity_at_633_nm": {"ε1": 22, "ε2": 10}, "interband_ε2": {"0.5 eV": 13, "0.75 eV": 3.0, "1 eV": 3.4, "1.25 eV": 2.9, "1.5 eV": 3.0, "2 eV": 11, "3 eV": 22, "5 eV": 6.0}, "colour_CIELAB": {"L*": 74, "a*": 0, "b*": -4, "C*": 4}, "sunlight_absorbed_by_an_opaque_piece_percent": 59, "daylight_through_a_10_nm_film_percent": 24, "width_of_hyperbolic_range_eV": 0.02, "absorption_of_a_small_sphere_in_water_um2_per_um3": {"400 to 700 nm": 6.6, "700 to 1350 nm": 1.7}, "mean_interband_ε2_from_800_to_2500_nm": 3.8}, "structure": {"cell": {"a": 8.225, "c": 20.486}, "sites": [["Ag", "6c", 0, 0, 0.3946], ["Sb", "3a", 0, 0, 0], ["Sb", "9d", 0.5, 0, 0.5], ["Te", "6c", 0, 0, 0.2577], ["Se", "18h", 0.1578, 0.8422, 0.0876]], "relaxed_in": "r²SCAN+rVV10", "starting_structure": "a calculated one from the Alexandria database"}, "ground_state": {"method": "r²SCAN+rVV10", "program": "dft", "energy_above_hull_meV_per_atom": 78, "magnetic_order": "none"}, "notes_on_the_results": {"notes": ["The free electrons' plasma energy is 1.88 eV (1.9 across c and 1.8 along c). The mean ε₁ first rises through zero at 0.69 eV, but with an ε₂ of 4.7 that is too damped to count as a plasmon. With such a loss a zero counts only if its width is under a fifth of its energy, and this one's width is 0.16 eV, which depends on the assumed damping. The lowest zero that is sharp, or has little loss, is the plasmon at 15.36 eV. By axis, the lowest plasmons are: 0.74 eV across c and none under 8 eV (a zero at 0.53 eV is too damped) along c.", "Up to 8 eV, the mean ε₂ of the transitions between bands has a local peak of 23 at 3.2 eV. It is already over 1 at 0.3 eV, the lowest energy that is looked at, so no onset is given. A clear window, in which it stays under 1 just above the plasmon, is looked for only where the plasmon lies under 5 eV.", "Between 0.5 and 5 eV, a small sphere of it in water absorbs with its most prominent peak at 0.70 eV, where its cross-section for each volume is 11 μm² per μm³ and ε is −2.6 + 4.6i for the polarisation that absorbs most. By 5 eV that cross-section has risen further, to 78. The sphere's plasmon needs ε₁ near −3.5 and a small ε₂.", "From 3.35 eV to 3.55 eV, ε₁ is negative for one polarisation and positive for another, and that is the widest of several such stretches. But to count as hyperbolic it has to be larger in size than ε₂ in both, and no such range is 0.05 eV wide. Within that stretch it comes nearest at 3.43 eV, where ε is 1.6 + 19i across c and −2.6 + 27i along c."]}, "run_times": {"this_property": ["r²SCAN+rVV10 single point with independent-particle optics (14 atoms, 196 k-points, 223 bands, k·p interpolation between the k-points): 51 s on 16 vCPUs (AMD EPYC)."]}}